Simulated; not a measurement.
{"formula": "CsRbEu2Sb2", "space_group": "P4mm", "property": "Mössbauer parameters", "of": {"nucleus": "151Eu"}, "method": {"name": "r²SCAN+rVV10", "program": "dft", "known_error": "In our tests its isomer shifts missed 26 measured ones by 1.3 mm/s on average, of a range of 14."}, "notes": ["The parameters are for atoms at rest. Velocities are for the γ ray of 21.54 keV. The coupling is eQVzz, for the ground level's tabulated quadrupole moment Q of +903 mb (Stone, IAEA, INDC(NDS)-0833, 2021).", "The isomer shift is against EuF₃, from the density at the nucleus by a straight line that is fitted to the measured shifts of 26 sites. It spreads the shifts of Eu(II) about half as widely again as they are measured. For Eu(III) it has held only in oxides and a fluoride. Beside Cl and Br, r²SCAN left that ion partly divalent, and its shift 4 mm/s too low. We haven't compared this nucleus's calculated couplings with measured ones.", "Spin–orbit coupling is left out, which can move the gradients at and beside Eu and Sb. In our tests it moved some heavy elements' by next to nothing, and Bi's in Bi₂Se₃ by over half.", "The gradients are those of the magnetic state, whose order, uneven filling of the orbitals or slight distortion can give a site a gradient or an asymmetry that the structure's symmetry forbids.", "The remaining notes are on the crystal's structure and ground state.", "r²SCAN can make the volume of a compound of divalent Eu 5% too small.", "r²SCAN puts europium's filled 4f states too high, so the real gap may be much wider than r²SCAN's.", "With spin–orbit coupling a gap in r²SCAN+rVV10 is usually too narrow, so it needn't be nearer the real one than the gap without.", "r²SCAN+rVV10 can choose the wrong magnetic order, or give one to a crystal that really has none."], "caution": "The crystal's structure or ground state is in some doubt; see the notes after the results.", "structure": {"cell": {"a": 5.513, "c": 8.698}, "sites": [["Cs", "1a", 0, 0, 0], ["Rb", "1b", 0.5, 0.5, 0.2641], ["Eu", "2c", 0.5, 0, 0.6326], ["Sb", "1a", 0, 0, 0.434], ["Sb", "1b", 0.5, 0.5, 0.833]], "relaxed_in": "r²SCAN+rVV10", "starting_structure": "a calculated one from the Open Quantum Materials Database"}, "values": {"sites": {"Eu": {"isomer_shift_mm_per_s": -9.5, "quadrupole_coupling_mm_per_s": 7.02, "Vzz_1e21_V_per_m2": 5.58, "asymmetry": 0.07, "Vzz_axis": "along c"}}}, "ground_state": {"method": "r²SCAN+rVV10", "program": "dft", "energy_above_hull_meV_per_atom": 19, "magnetic_order": "ferromagnetic", "kind_of_order_is_decided_in_this_method": false}, "notes_on_the_results": {"notes": ["No hyperfine field is given, since in our tests at Eu and Gd its contact part was 3 to 8 times the whole measured field.", "The remaining notes are on the crystal's structure and ground state.", "The magnetic order is undecided, since the lowest states are too close to rank with confidence.", "The gap depends on the order: in r²SCAN+rVV10 and on the same k-points, another state, with opposed spins and no net moment, has a gap that is 0.09 eV wider."]}, "run_times": {"this_property": ["r²SCAN+rVV10 single point with electric field gradients (6 atoms, 200 k-points, spin-polarised): 2.0 min on 4 vCPUs (Intel Xeon)."]}}